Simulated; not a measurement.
{"material": "amorphous Sb₁₇Se₇₃S₁₀", "family": "selector and phase-change alloys", "design": {"base": "Se", "second": "Sb", "second_percent": 17, "third": "S", "third_percent": 10, "fourth": null, "fourth_percent": 0}, "nominal_atomic_percent": {"S": 10.0, "Sb": 17.0, "Se": 73.0}, "method": "One cell of this glass. A learned potential (a NEP) made a melt of about 100 atoms at 1400 K. The DFT code then cooled it on r²SCAN+rVV10's own forces, from 1200 to 300 K at 14 K/ps under 0.3 GPa, at Γ, with large-core PAW datasets, a cutoff of 300 eV, a smearing of 0.15 eV, steps of 7 fs and a loose convergence of the electrons. It then relaxed the atoms and the volume at 0 K, with its usual datasets. One cell's values scatter about the glass's. The load was chosen to bring six trial glasses near their measured densities when a learned potential cooled them. So fast a quench leaves more disorder than a real glass has, and the composition may really crystallise or unmix. The DFT code calculated the cells in r²SCAN+rVV10 at Γ, without spin. A cell counts as relaxed if no force is over 0.15 eV/Å. A learned potential proposes how the ions follow a strain or a field, and directions in which it slides are pinned. That can leave one cell's modulus a fifth too high. The moduli are Voigt's averages, an upper bound. Neighbours are counted within 0.4 Å of the sum of their covalent radii but not across four-membered rings, and their means are over the atoms. The mean bond length averages each kind of bond's median. The formation energy is from the elements' crystals, in the same build and at the same cutoff but on their own k-meshes, with no correction. The electrons' responses are plain r²SCAN's. ε∞ and the Born charges are by perturbation theory, on a shifted 2×2×2 mesh. The spectrum is the DFT code's, of independent electrons on a 2×2×2 mesh, with the empty bands raised by HSE06's shift. Tauc's line is fitted where α is 100,000 to 400,000 per cm. The index is at 1550 nm, from that spectrum alone. The index leaves out the defects' absorption, below the Tauc gap or under 0.25 eV in r²SCAN. From that cut up to the foot of the range of Tauc's fit, or to 0.2 eV above the cut if that is higher, ε₂ is capped by a curve of Tauc's form, (1 − cut/E)², which is scaled to meet the spectrum there, so that ε₂ falls to zero with no step. That shape is a choice. The cut, and the share of ε₂ that the cap keeps, are the whole glass's. A nearly gapless cell's index can be a fifth from the others'. In plain r²SCAN this cell's gap is 1.34 eV at Γ, but 1.20 eV on the spectrum's mesh, so a gap at Γ overstates its band gap.", "check_against_measurements": "None of these values has been checked against measurements.", "atoms_in_the_cell": {"S": 10, "Sb": 18, "Se": 75}, "density_g_per_cm3": 4.447, "youngs_modulus_gpa": null, "mean_coordination": 2.233, "mean_bond_length_angstrom": 2.474, "formation_energy_ev_per_atom": -0.022, "static_dielectric_constant": 14.028, "refractive_index": 2.809, "tauc_gap_ev": 1.583, "bulk_modulus_gpa": null, "shear_modulus_gpa": null, "electronic_dielectric_constant": 8.086, "hse06_gap_between_levels_at_gamma_ev": 1.824, "failures": [], "structure_relaxed_by_dft": {"cubic_cell_side_angstrom": 14.658, "positions_angstrom": {"S": [[0.082, 10.597, 8.177], [5.663, 5.452, 5.639], [5.362, 3.689, 10.31], [12.909, 4.728, 7.151], [9.822, 9.444, 10.517], [13.331, 1.612, 4.783], [6.159, 14.378, 0.26], [13.064, 13.626, 9.287], [5.185, 10.398, 7.895], [13.236, 10.185, 3.554]], "Sb": [[4.23, 3.039, 4.143], [4.983, 0.282, 11.679], [5.746, 3.373, 0.628], [4.084, 2.907, 8.254], [7.455, 6.555, 4.304], [9.741, 11.736, 0.749], [11.818, 3.529, 4.081], [3.819, 5.965, 13.164], [5.277, 10.811, 13.793], [9.554, 4.16, 1.084], [12.896, 6.44, 1.44], [5.198, 7.484, 7.027], [1.462, 8.707, 0.535], [13.697, 14.177, 13.197], [11.98, 10.223, 12.854], [7.955, 13.707, 3.635], [4.053, 11.066, 10.041], [2.172, 3.371, 0.721]], "Se": [[11.683, 7.687, 5.643], [9.564, 10.574, 7.15], [1.054, 7.168, 10.169], [14.259, 11.663, 4.876], [4.659, 11.178, 3.242], [6.941, 11.45, 2.777], [3.86, 1.574, 1.973], [5.911, 0.53, 6.723], [13.666, 8.19, 4.37], [7.286, 4.002, 2.665], [2.668, 1.465, 9.959], [12.289, 4.5, 14.405], [11.562, 5.383, 12.322], [5.197, 13.332, 5.5], [12.004, 14.561, 4.173], [7.997, 0.365, 1.288], [3.036, 8.252, 10.902], [11.115, 9.947, 8.818], [3.227, 7.292, 3.99], [10.725, 2.109, 2.158], [14.484, 0.734, 0.717], [1.998, 14.141, 8.808], [3.971, 8.551, 0.03], [6.492, 5.589, 13.539], [10.7, 2.033, 12.757], [1.714, 5.636, 4.718], [8.022, 1.415, 10.184], [10.062, 12.158, 3.249], [0.089, 13.709, 2.38], [8.579, 12.537, 7.934], [2.947, 14.008, 13.07], [12.676, 6.882, 7.597], [1.708, 4.005, 8.21], [12.36, 11.704, 0.25], [3.977, 5.139, 1.413], [11.262, 0.207, 9.311], [7.362, 3.52, 9.347], [10.433, 5.992, 2.653], [9.933, 9.223, 1.383], [12.443, 12.892, 5.761], [14.174, 8.612, 11.184], [9.997, 14.341, 7.373], [3.406, 10.972, 6.691], [13.861, 4.38, 2.722], [7.052, 6.834, 8.842], [4.311, 6.26, 10.494], [10.735, 8.233, 14.041], [6.602, 8.854, 5.361], [8.997, 6.802, 7.55], [1.818, 8.982, 3.183], [1.454, 12.078, 1.39], [2.999, 11.691, 12.791], [9.334, 4.597, 6.719], [3.758, 12.602, 1.516], [13.527, 2.663, 10.45], [0.019, 1.801, 12.332], [14.588, 14.592, 7.878], [9.852, 11.281, 11.798], [2.651, 1.465, 5.661], [1.654, 6.048, 7.076], [6.536, 1.941, 4.92], [5.28, 13.385, 9.669], [13.504, 4.908, 11.075], [0.317, 10.714, 10.354], [0.838, 6.269, 0.098], [11.094, 3.766, 8.016], [3.354, 3.201, 13.066], [8.424, 1.982, 12.471], [7.434, 7.31, 0.28], [2.96, 14.033, 4.737], [11.11, 14.435, 13.448], [5.883, 9.82, 11.436], [1.732, 9.394, 7.299], [6.671, 13.272, 13.03], [6.291, 7.761, 2.277]]}}, "notes_on_the_results": {"why_null": "Values of youngs_modulus_gpa, bulk_modulus_gpa and shear_modulus_gpa that aren't known to be sound are left out."}, "run_times": ["melt and quench on a learned NEP in LAMMPS, and an anneal on PET-MAD-S 1.6, of which only 4 hot melts are used here, 6 runs (97 to 103 atoms): 959 to 1,343 s each on 4 vCPUs (AMD EPYC).", "r²SCAN+rVV10 dynamics in the DFT code, for one of a quench's four stages, 16 runs (97 to 103 atoms): 233 to 419 s each on one H100.", "r²SCAN+rVV10 relaxation, 4 runs (97 to 103 atoms): 310 to 835 s each on 8 vCPUs (Intel Xeon).", "r²SCAN optical spectrum and HSE06 levels in the DFT code, 4 runs (97 to 103 atoms): 173 to 319 s each on 16 vCPUs (AMD EPYC, Intel Xeon).", "r²SCAN+rVV10 elastic constants in the DFT code, with the ions' moves proposed by the learned potential PET-MAD-S 1.6, 4 runs (97 to 103 atoms): 172 to 453 s each on 16 vCPUs (AMD EPYC, Intel Xeon).", "r²SCAN response to a field in the DFT code, 4 runs (97 to 103 atoms): 22 s each on one H100.", "r²SCAN+rVV10 force constants in the DFT code, along moves proposed by the learned potential PET-MAD-S 1.6, 4 runs (97 to 103 atoms): 117 to 267 s each on 16 vCPUs (AMD EPYC, Intel Xeon)."]}